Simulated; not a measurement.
{"formula": "AgCuP2S6", "space_group": "C2/c", "property": "spin–orbit splittings at the band edges", "method": {"name": "r²SCAN with spin–orbit coupling", "program": "dft", "known_error": "In our tests on 11 semiconductors with no atom heavier than tellurium, r²SCAN's split-off energies were typically 5% under the measured ones (in Carrier and Wei, arXiv:cond-mat/0403409), while its gaps are usually too narrow, and its spin splittings have had only one test against measurement (Sakano et al., arXiv:1205.3005)."}, "notes": ["The bands, and so the gap, were made self-consistent with spin–orbit coupling, with no atom moved.", "The crystal has an inversion, which with time reversal keeps every level twofold, so no band's spins are split.", "Coordinates of k are in the reciprocal axes of the conventional cell.", "The remaining notes are on the crystal's structure and ground state.", "r²SCAN puts Cu's and Ag's filled d levels too high, so such a compound's gap is typically 0.6 to 1.1 eV too narrow, and can close."], "values": {"r²SCAN_gap_without_the_coupling_eV": 1.88, "r²SCAN_gap_with_the_coupling_eV": 1.87, "valence_top_at": "near k = (0.56, 0, −0.37)", "conduction_bottom_at": "near k = (0.1, 0, −0.22)", "valence_spin_splitting_meV": 0, "valence_spin_splitting_coefficient_α_eV_Å": 0, "conduction_spin_splitting_meV": 0, "conduction_spin_splitting_coefficient_α_eV_Å": 0}, "structure": {"cell": {"a": 12.747, "b": 12.414, "c": 5.905, "beta": 115.13}, "sites": [["Ag", "4e", 0, 0.2216, 0.25], ["Cu", "4e", 0, 0.7763, 0.25], ["P", "8f", 0.2232, 0.4172, 0.2381], ["S", "8f", 0.1054, 0.0808, 0.6302], ["S", "8f", 0.1512, 0.2711, 0.1089], ["S", "8f", 0.149, 0.4473, 0.5004]], "relaxed_in": "r²SCAN", "starting_structure": "a calculated one from the Alexandria database"}, "ground_state": {"method": "r²SCAN", "program": "dft", "energy_above_hull_meV_per_atom": 88, "magnetic_order": "none"}, "notes_on_the_results": {"notes": ["Without the coupling, neither edge is a threefold level that lies clear of the other bands, so no split-off energy is given."]}, "run_times": {"this_property": ["r²SCAN+SOC single point with band energies (20 atoms, 24 k-points, with a search for the band edges over many further k-points): 22 s on 16 vCPUs (AMD EPYC)."]}}